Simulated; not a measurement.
{"fragment": "SiH2I", "formula": "SiH2I", "covered_by": "CO*, 4 in the cell, or 3.0 a nm²", "face": "Mo₃Si(110)", "about": "Part of a network of reactions for the thermal atomic layer deposition of Mo3Si on itself. The slab was cut from the crystal at rev-vdW-DF2's lattice (a = 4.891 Å), and is 6.7 Å thick, with its lowest 44% of atoms held and Si outermost. In rev-vdW-DF2 it had the lowest surface energy of 15 endings of 5 low-index faces that aren't polar, each in its smallest cell, at chemical potentials midway between those of the film's equilibria with its two neighbouring solids. In rev-vdW-DF2's tests of this slab with Cl, CO and an adatom, a finer k-mesh than the energies' moved an energy of adsorption by up to 0.008 eV (0.5%), a wider cell (where the site was the same) by 0.005 eV (0.3%), and more held layers by 0.05 eV (3.1%), where the percentages are of those energies' mean size.", "method": "Plane-wave PAW DFT in our DFT code. rev-vdW-DF2 made the structures and vibrations, from starts that learned potentials proposed, and r²SCAN+rVV10, optB88-vdW and RPBE are single points on those structures. optB88-vdW is close kin to rev-vdW-DF2, so their agreement shows little. RPBE has no dispersion, so it binds large fragments too weakly, to the slab and to each other. A star marks what is adsorbed. Energies are electronic, with no zero-point energy unless they say so. PET-MAD ran with D3 dispersion. The slab is Mo48Si24, with its lowest 32 atoms held, in a cell of 1.35 nm² by 22.5 Å, with a dipole correction. Its k-mesh is 2×2 shifted for structures and 3×3 shifted for energies, which are extrapolated from a Gaussian smearing of 0.2 eV. Each energy had a search for lower electronic states. rev-vdW-DF2's also tested for a magnet, and the other methods have spin only where it found one. In a bond or a structure the slab's atoms are marked (s) and the layer's (l), and z is from the slab's highest atom under the layer alone. Atoms count as bonded within 1.22 times the sum of their covalent radii plus 0.1 Å, and hollows of different stacking aren't told apart. Wavenumbers are with the slab held still, so by the reduced mass the stretch of a bond to one of its atoms is too low, by up to about half where that atom is much the lighter. The layer is held still too, so the stretch of a heavy atom's bond to one of its light atoms can be several times too low. The layer's copies are spectators, and whatever the equation names is added to them. Every structure has that same count, which stay whole on the slab but are arranged anew, and its energy is taken against the layer alone, as its own search arranged it, which needn't be the lowest way. What is added can squeeze the spectators into the rest of a small cell, which can cost more than on a wide face at this coverage. Only a metal atom that is added, bare or in a complex, may bond to spectators, and not if one of its ligands is their like. Any other bond to one counts as another species, and so as another step. Whether such a layer would form, or last at a process's temperature, isn't tested here.", "the_layer_alone_in_rev-vdW-DF2": {"copies_by_their_bonds": {"C to 1 Mo": 4}}, "known_errors": ["Against 9 binding energies of H, O and small molecules on Ru, Rh and Ir, derived from measurements, the mean absolute error was 0.33 eV (29% of the mean size) in rev-vdW-DF2, 0.49 (43%) in r²SCAN+rVV10, 0.33 (29%) in optB88-vdW and 0.29 (25%) in RPBE. In rev-vdW-DF2, all of them were too strong. RPBE's error is mostly that of NH₃ and two alkanes, which it binds too weakly or not at all. In rev-vdW-DF2, 7 differences between them of over 0.2 eV (0.61 on average) were 25% off, and 100% had the right sign. So rev-vdW-DF2 missed our pass mark (0.2 eV and 25%, with differences under 50% off and 85% right in sign). Trends between faces are barely tested. No measured case had a halogen, a precursor or a large ligand, or was on Mo or a compound.", "That check is of clean faces. Among spectators only two values were checked, water's binding among O on Ru and CO's barrier to burning among O on Rh (with 0.44 of a layer, against the measured 0.5), and the mean absolute error was 0.18 eV (20% of the mean size) in rev-vdW-DF2, 0.33 (37%) in r²SCAN+rVV10, 0.18 (21%) in optB88-vdW and 0.27 (30%) in RPBE. These are too few for a pass.", "A lower arrangement may exist. A fragment that is no step's reactant has seldom had such a start.", "Of 161 random states and tops on covered faces, a search twice as long from another seed found one lower by over 0.1 eV for 29 (18%), by 1.12 eV at most, and only a higher one for 25. It found one for 1 of the 2 that had none.", "In 14 random cases with no spin in the narrower cells, VASP's r²SCAN+rVV10 gave the saddles' heights over their two ends within 0.008 eV of this program's on average (1.0% of their mean size), and 0.04 eV at worst."], "search": "The learned potential PET-MAD relaxed 64 starts, and then 32 changes to the lowest. One more had DFT's state on the clean face, held while the spectators settled. Some were set aside, as it broke up (5 starts); it bonded to a spectator (2 starts). Another learned potential relaxed the lowest again. DFT relaxed 6 of the proposed structures.", "reaction": "SiH4(g) + HI(g) → SiH2I* + 1.5 H2(g)", "its_energy_eV": {"covered": {"rev-vdW-DF2": -2.1, "r²SCAN+rVV10": -2.15, "optB88-vdW": -2.01, "RPBE": -1.34, "range": "0.81 eV, 43% of their mean size (0.14 eV without RPBE)", "signs": "agree"}}, "in_rev-vdW-DF2": {"bonded": "Si to 2 Mo and 2 Si; H to 1 Mo; I to 1 Si", "bonds_to_the_slab_Å": {"Si1–Mo(s)": [2.49, 2.68], "Si1–Si(s)": [2.65, 2.74], "H3–Mo(s)": [1.85], "I4–Si(s)": [2.87]}, "own_bonds_Å": {"Si1–H2": 1.5, "Si1–H3": 1.68, "Si1–I4": 2.71}, "bader_charge_e": -0.34, "bader_charges_e": {"Si1": 1.18, "H2": -0.6, "H3": -0.55, "I4": -0.37}, "work_function_eV": {"the_layer_alone": 5.27, "with_it": 5.27}, "wavenumbers_cm-1": "25 36 84 194 212 304 538 624 665 1260 1431 2109", "to_the_nearest_spectators_Å": ["Si1–C(l) 3.63", "I4–O(l) 5.61", "Si1–C(l) 6.00"], "structure_Å": "Si1 0.00 0.00 1.60; H2 0.83 0.29 2.81; H3 -0.64 1.54 1.42; I4 -2.31 -0.69 2.85; Mo(s) 0.26 -1.29 -0.51; Mo(s) -0.56 1.67 -0.42; Si(s) -2.17 -0.49 -0.01; Si(s) 1.89 0.90 -0.03; C(l) 3.48 -1.04 1.58; O(l) -4.45 4.50 2.75; C(l) 4.34 -4.13 1.61"}, "notes": ["So that value says nothing of the layer's effect, and isn't given."], "doubts": ["Some of these results are doubtful; see the notes after them."], "notes_on_the_results": {"doubts": ["In rev-vdW-DF2 1 of 6 starts of SiH2I* didn't stay as they were. The lowest of those became SiH2* + I*, 0.48 eV below the given state, which may be short-lived."]}, "run_times": ["a search for a fragment's layers with the learned potential PET-MAD (112 atoms): 2,717 s on 16 vCPUs (AMD EPYC).", "anneals by molecular dynamics, and relaxations with a learned potential, and not DFT (80 atoms): 145 s on one shared H100.", "relaxations with a learned potential, and not DFT, 2 runs (80 to 84 atoms): 2 s each on one shared H100.", "rev-vdW-DF2 relaxation of a slab in our DFT code, 11 runs (80 to 84 atoms): 55 to 307 s each on 16 vCPUs (AMD EPYC, Intel Xeon).", "rev-vdW-DF2 single point on a slab in our DFT code, with a search for lower electronic states, 4 runs (80 to 84 atoms): 21 to 1,114 s each on 16 vCPUs (AMD EPYC, Intel Xeon).", "a search for a fragment's poses with the learned potential PET-MAD (76 atoms): 168 s on 16 vCPUs (AMD EPYC).", "a search for a fragment's poses among spectators with the learned potential PET-MAD (84 atoms): 381 s on 16 vCPUs (Intel Xeon).", "a search for spectators' places around a held fragment with the learned potential PET-MAD (84 atoms): 71 s on 16 vCPUs (Intel Xeon).", "r²SCAN+rVV10 single point on a slab in our DFT code, with a search for lower electronic states, 2 runs (80 to 84 atoms): 142 to 187 s each on 16 vCPUs (AMD EPYC).", "optB88-vdW single point on a slab in our DFT code, with a search for lower electronic states, 2 runs (80 to 84 atoms): 62 to 127 s each on 16 vCPUs (AMD EPYC, Intel Xeon).", "RPBE single point on a slab in our DFT code, with a search for lower electronic states, 2 runs (80 to 84 atoms): 64 to 112 s each on 16 vCPUs (AMD EPYC, Intel Xeon).", "rev-vdW-DF2 force constants of an adsorbate by finite differences in our DFT code (84 atoms): 434 s on 16 vCPUs (Intel Xeon)."]}